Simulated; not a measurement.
{"formula": "BaSr3F8", "space_group": "Pm-3m", "property": "band gap", "method": {"name": "HSE06, without phonons or spin–orbit coupling, but for the values that name the coupling", "program": "dft"}, "values": {"band_gap_eV": 8.62, "gap_type": "indirect", "valence_top_at": "M", "conduction_bottom_at": "Γ", "least_direct_gap_eV": 8.9, "least_direct_gap_at": "Γ", "band_gap_with_spin_orbit_eV": 8.6}, "structure": {"cell": {"a": 5.894}, "sites": [["Ba", "1a", 0, 0, 0], ["Sr", "3c", 0, 0.5, 0.5], ["F", "8g", 0.2574, 0.2574, 0.2574]], "relaxed_in": "r²SCAN", "starting_structure": "a calculated one from the Alexandria database"}, "ground_state": {"method": "r²SCAN", "program": "dft", "energy_above_hull_meV_per_atom": 14, "band_gap_eV": 7.24, "magnetic_order": "none"}, "notes_on_the_results": {"notes": ["The gap with spin–orbit coupling is HSE06's, less the 0.02 eV that the coupling takes from the gap in r²SCAN on this structure."], "on_the_method": {"known_error": "In our tests on 19 halides to which it gave over 6 eV, HSE06 was 2 eV narrower than the measured gap on average."}}, "run_times": {"this_property": ["HSE06 single point (12 atoms, 32 k-points): 8 s on 16 vCPUs (AMD EPYC).", "r²SCAN+SOC single point with band energies (12 atoms, 54 k-points, with a search for the band edges over many further k-points): 10 s on 16 vCPUs (AMD EPYC).", "Together these used 4.8 vCPU-minutes.", "Of these, the runs added for a study of the band edges with spin–orbit coupling (methods run: r²SCAN+SOC) used 2.7 vCPU-minutes.", "A calculation may also rest on runs that weren't added for it."]}}